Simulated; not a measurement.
{"formula": "BaNiAuSn2", "space_group": "P4/nmm", "property": "plasma frequency and Fermi velocity", "method": {"name": "r²SCAN", "program": "The DFT code and BoltzTraP2 26.3.1", "known_error": "In our tests on 28 metals, its plasma frequencies missed the measured ones by 13% in the median and were mostly too high, most of all in the magnets Fe and FeSn, at 1.7 and 2.6 times the measured."}, "notes": ["BoltzTraP2 interpolated the bands from 3654 irreducible k-points. The sums over the Fermi surface are at 300 K, without spin–orbit coupling. The plasma frequency is Drude's, unscreened. All electrons are taken to have one mean free path λ, which isn't calculated. Correlations that make electrons heavier are left out."], "values": {"plasma_frequency_eV": 4.71, "rms_fermi_velocity_1e5_m_per_s": 6.26, "resistivity_times_mean_free_path_1e-16_ohm_m2": 14.5, "lowest_plasma_frequency_eV": 4.27, "highest_plasma_frequency_eV": 4.92, "resistivity_times_mean_free_path_along_best_axis_1e-16_ohm_m2": 12.9, "resistivity_times_mean_free_path_along_worst_axis_1e-16_ohm_m2": 18.9}, "structure": {"origin_choice": 2, "cell": {"a": 4.744, "c": 10.603}, "sites": [["Ba", "2c", 0.25, 0.25, 0.2476], ["Ni", "2c", 0.25, 0.25, 0.6108], ["Au", "2a", 0.75, 0.25, 0], ["Sn", "2b", 0.75, 0.25, 0.5], ["Sn", "2c", 0.25, 0.25, 0.8546]], "relaxed_in": "r²SCAN", "starting_structure": "a calculated one from the Open Quantum Materials Database"}, "ground_state": {"method": "r²SCAN", "program": "dft", "energy_above_hull_meV_per_atom": 70, "magnetic_order": "none"}, "notes_on_the_results": {"notes": ["The plasma frequency is 4.92 eV in the ab plane and 4.27 along c, with a root mean square of 4.71. On their own k-mesh, these sums have 0.52 states per eV and atom at the Fermi level.", "The resistivity times λ is 12.9 × 10⁻¹⁶ Ω m² in the ab plane and 18.9 along c, with a harmonic mean of 14.5."]}, "run_times": {"this_property": ["r²SCAN single point with band energies (10 atoms, 196 k-points, bands at 40 k-points): 20 s on 4 vCPUs (AMD EPYC).", "r²SCAN single point with band energies, 12 runs (10 atoms, 196 k-points): from 14 s (bands at 105 k-points) to 62 s (bands at 1,365 k-points) on 16 vCPUs (AMD EPYC), summing to 5.7 min.", "BoltzTraP2, band interpolation and Boltzmann transport, 5 runs (10 atoms, 6 bands): from 5 s (40 irreducible k-points) to 21 s (1,365 irreducible k-points) on 4 vCPUs (Intel Xeon), summing to 48 s.", "BoltzTraP2, band interpolation and Boltzmann transport (10 atoms, 6 bands, 3,654 irreducible k-points): 64 s on 32 vCPUs (Intel Xeon).", "Together these used 2.2 vCPU-hours."]}}